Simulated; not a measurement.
{"formula": "HgTl2S", "space_group": "R3m", "property": "optical response and colour of a metal", "method": {"name": "r²SCAN+rVV10", "program": "dft", "known_error": "In our tests on 21 metals, its reflectance near 633 nm missed the measured one by 4 percentage points in the median, but by 19 to 28 in copper, TiN and AuAl₂, and in an earlier test by 38 in VN."}, "notes": ["The spectrum is that of independent particles, without local fields or spin–orbit coupling. The free electrons' damping isn't calculated, but taken as 0.1 eV. The transitions between bands are smeared by 0.1 eV, and their lifetimes, which would smooth peaks and dips, are left out.", "A reflectance is a flat surface's at normal incidence, and the colour is that of its mirror reflection in daylight. They and ε are means over polarisations. The film is free-standing and has that mean ε, and the sunlight is AM1.5G. The sphere is far smaller than the wavelength, and a value for a range is a mean over photon energy. The dip is the lowest clear local minimum from 390 to 750 nm, and its place is only rough."], "caution": "Some of these results are doubtful; see the notes after them.", "structure": {"cell": {"a": 4.064, "c": 24.877}, "sites": [["Hg", "3a", 0, 0, 0], ["Tl", "3a", 0, 0, 0.2346], ["Tl", "3a", 0, 0, 0.4315], ["S", "3a", 0, 0, 0.8329]], "relaxed_in": "r²SCAN+rVV10", "starting_structure": "a calculated one from the Alexandria database"}, "values": {"unscreened_plasma_energy_of_free_electrons_eV": null, "polarisation_of_plasmon_and_onset": "none, as they are those of the mean ε", "lowest_plasmon_eV": null, "interband_onset_eV": null, "reflectance_percent": {"450 nm": 48, "550 nm": 45, "633 nm": 45, "650 nm": 45}, "permittivity_at_633_nm": {"ε1": 16, "ε2": 15}, "dip_in_reflectance": {"wavelength_nm": 410, "reflectance_percent": 45}, "interband_ε2": {"0.5 eV": 1.9, "0.75 eV": 0.79, "1 eV": 0.06, "1.25 eV": 0.18, "1.5 eV": 4.1, "2 eV": 15, "3 eV": 14, "5 eV": 5.8}, "colour_CIELAB": {"L*": 73, "a*": -2, "b*": -2, "C*": 3}, "sunlight_absorbed_by_an_opaque_piece_percent": 59, "daylight_through_a_10_nm_film_percent": 26, "width_of_hyperbolic_range_eV": 0.0, "absorption_of_a_small_sphere_in_water_um2_per_um3": {"400 to 700 nm": 8.9, "700 to 1350 nm": 0.7}, "mean_interband_ε2_from_800_to_2500_nm": 1.0}, "ground_state": {"method": "r²SCAN+rVV10", "program": "dft", "energy_above_hull_meV_per_atom": 46, "magnetic_order": "none"}, "notes_on_the_results": {"notes": ["In this method it is a semimetal, whose few free carriers depend on how the Fermi level is smeared. Their plasma energy comes out about 1.4 eV (1.2 across c and 1.8 along c), which is too rough to count as a value, and the plasmon gets none either.", "Up to 8 eV, the mean ε₂ of the transitions between bands has a local peak of 21 at 2.5 eV. It is already over 1 at 0.3 eV, the lowest energy that is looked at, so no onset is given. But it falls under 1 higher up. Counting only energies below 5 eV, it stays there longest from 0.70 eV, and that stretch ends at 1.34 eV.", "At 633 nm, by axis, ε is 16 + 8.6i across c and 16 + 28i along c. Depending on the polarisation, it reflects 40% across c and 55% along c, a contrast of 15 points.", "The absorption of a small sphere of it in water has no strong, clear peak between 0.5 and 5 eV, but rises to 90 μm² per μm³ by 5 eV. The sphere's plasmon needs ε₁ near −3.5 and a small ε₂.", "From 2.65 eV to 4.01 eV, ε₁ is negative for one polarisation and positive for another, and that is the widest of several such stretches. But to count as hyperbolic it has to be larger in size than ε₂ in both, and no such range is 0.05 eV wide. Within that stretch it comes nearest at 2.88 eV, where ε is 7.6 + 14i across c and −3.3 + 18i along c."]}, "run_times": {"this_property": ["r²SCAN+rVV10 single point with independent-particle optics (4 atoms, 578 k-points, 289-point k-mesh for the optics, 60 bands, k·p interpolation between the k-points): 21 s on 4 vCPUs (AMD EPYC)."]}}